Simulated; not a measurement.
{"material": "amorphous Ge₄₀Si₁₂Te₂₈Se₂₀", "family": "infrared chalcogenide glasses", "design": {"base": "Ge", "second": "Te", "second_percent": 28, "third": "Se", "third_percent": 20, "fourth": "Si", "fourth_percent": 12}, "nominal_atomic_percent": {"Ge": 40.0, "Se": 20.0, "Si": 12.0, "Te": 28.0}, "method": "One cell of this glass, which learned potentials quenched from the melt and DFT then relaxed. One cell's values scatter about the glass's. The melts were cooled under a load, which was chosen to bring six trial glasses near their measured densities. So fast a quench leaves more disorder than a real glass has, and the composition may really crystallise or unmix. VASP then calculated the cells in r²SCAN+rVV10 at one k-point, without spin. A cell counts as relaxed if no force is over 0.15 eV/Å. A learned potential proposes how the ions follow a strain or a field, and directions in which it slides are pinned. That can leave one cell's modulus a fifth too high. The moduli are Voigt's averages, an upper bound. Neighbours are counted within 0.4 Å of the sum of their covalent radii but not across four-membered rings, and their means are over the atoms. The mean bond length averages each kind of bond's median. The formation energy is from the elements' crystals and molecules, whose runs had their own cutoff and k-meshes, with no correction. The electrons' responses are plain r²SCAN's. The spectrum is of independent electrons on a finer mesh, with the empty bands raised by HSE06's shift. Tauc's line is fitted where α is 100,000 to 400,000 per cm. The index is at 1550 nm, from that spectrum alone. The index leaves out the defects' absorption, below the Tauc gap or under 0.25 eV in r²SCAN. A nearly gapless cell's index can be a fifth from the others'.", "check_against_measurements": {"summary": "Against measurements on chalcogenide films and glasses, this method's mean error, and its root-mean-square error in a change, were: density 3% low and 4% (32 cases, and 1 with no value); Young's modulus 14% low and 20% (32 cases); index 7% high and 11% (18 cases); dielectric constant κ 4% high and 24% (8 cases, and 2 with no value); Tauc gap 22% low and 29% (27 cases). Over amorphous materials of all sorts, they were 1% high and 2% for 50 bond lengths, and 1% high and 13% for 53 coordination numbers. Between like materials the Tauc gap did no better than predicting no change. There were too few cases to judge dielectric constant κ. No formation energy or thermal conductivity was compared.", "properties": {"density": {"bar": "met", "least_change_taken_as_resolved": "10%"}, "Young's modulus": {"bar": "missed, with an error in a change of 20%, against a bar of 13% and 44% for predicting no change", "least_change_taken_as_resolved": "22%"}, "refractive index": {"bar": "missed, with an error in a change of 11%, against a bar of 3.5% and 22% for predicting no change", "least_change_taken_as_resolved": "13%"}, "mean bond length": {"bar": "missed, with an error in a change of 2.7% among films, against a bar of 2% and 22% for predicting no change", "least_change_taken_as_resolved": "4%"}, "mean coordination number": {"bar": "missed, with an error in a change of 13% (15% among films), against a bar of 10% and 69% for predicting no change", "least_change_taken_as_resolved": "17%"}}, "failed": {"Tauc gap, between like materials": "an error in a change of 29%, against a bar of 9% and 24% for predicting no change"}}, "atoms_in_the_cell": {"Ge": 40, "Se": 20, "Si": 12, "Te": 28}, "density_g_per_cm3": 4.823, "youngs_modulus_gpa": 32.124, "mean_coordination": 3.02, "mean_bond_length_angstrom": 2.525, "formation_energy_ev_per_atom": -0.02, "bulk_modulus_gpa": 21.788, "shear_modulus_gpa": 12.806, "failures": [], "structure_from_the_learned_potential": {"cubic_cell_side_angstrom": 14.237, "positions_angstrom": {"Ge": [[7.609, 0.176, 8.15], [6.455, 8.604, 11.073], [3.424, 7.104, 6.631], [9.753, 8.282, 0.907], [1.348, 4.392, 3.925], [3.936, 6.0, 14.18], [9.42, 13.388, 1.206], [0.737, 2.703, 8.837], [8.78, 9.31, 11.581], [0.312, 6.585, 4.901], [10.869, 10.991, 8.277], [4.992, 10.329, 12.059], [7.004, 3.218, 13.876], [1.335, 5.815, 11.492], [11.655, 13.06, 6.635], [9.545, 2.971, 12.877], [3.464, 6.907, 11.946], [13.656, 0.36, 6.007], [12.823, 10.07, 9.694], [2.829, 7.68, 1.862], [9.203, 11.299, 10.112], [1.202, 10.044, 10.384], [1.98, 12.783, 2.588], [0.136, 0.073, 3.465], [2.766, 2.465, 1.964], [13.02, 6.621, 2.946], [6.903, 7.227, 7.079], [13.154, 7.335, 6.761], [9.919, 3.164, 9.361], [12.621, 5.826, 8.672], [2.759, 9.252, 12.162], [10.1, 7.236, 11.356], [13.886, 1.711, 10.98], [3.309, 3.559, 13.971], [4.885, 7.066, 3.282], [14.022, 9.521, 7.546], [9.295, 2.164, 6.047], [5.667, 6.176, 10.88], [12.321, 7.698, 10.357], [7.135, 6.124, 2.487]], "Se": [[0.934, 13.399, 7.392], [6.013, 9.422, 8.841], [8.846, 10.059, 13.844], [12.357, 11.709, 13.232], [4.574, 13.297, 7.232], [8.384, 8.216, 2.814], [1.105, 11.153, 1.046], [11.936, 13.8, 10.116], [10.718, 4.098, 6.595], [3.071, 2.069, 8.698], [7.06, 2.153, 6.748], [9.566, 11.125, 4.12], [3.229, 11.675, 4.254], [5.063, 5.944, 8.205], [14.028, 2.686, 6.611], [3.045, 1.208, 4.972], [7.559, 12.165, 6.98], [2.108, 9.651, 8.132], [6.36, 13.612, 3.918], [10.176, 0.668, 7.694]], "Si": [[10.09, 5.702, 5.034], [11.393, 9.719, 4.337], [4.337, 13.54, 4.968], [2.74, 9.682, 0.354], [2.779, 0.458, 7.155], [10.543, 13.093, 13.355], [11.052, 7.812, 5.722], [10.763, 13.107, 4.389], [9.88, 13.391, 11.151], [13.129, 12.087, 11.099], [7.063, 11.442, 9.084], [5.872, 0.409, 1.924]], "Te": [[0.884, 5.767, 1.501], [8.648, 5.566, 9.975], [11.961, 3.61, 11.116], [10.303, 6.16, 13.758], [5.121, 10.491, 0.469], [1.05, 5.416, 8.894], [0.94, 3.532, 12.709], [8.451, 1.289, 11.05], [3.888, 5.063, 4.698], [7.12, 13.809, 14.187], [7.605, 5.286, 5.084], [12.431, 12.804, 2.511], [5.307, 8.739, 5.335], [9.622, 8.694, 7.582], [11.041, 1.218, 0.064], [6.558, 5.931, 13.728], [12.219, 9.028, 1.963], [0.125, 1.89, 1.619], [4.985, 2.453, 12.33], [11.036, 4.903, 2.815], [13.779, 7.399, 12.485], [6.173, 2.895, 2.176], [3.511, 0.016, 0.96], [1.533, 8.7, 4.091], [13.429, 10.99, 5.363], [9.758, 1.107, 3.728], [1.322, 12.616, 11.066], [5.552, 12.622, 10.802]]}}, "structure_relaxed_by_dft": {"cubic_cell_side_angstrom": 14.245, "positions_angstrom": {"Ge": [[7.613, 0.276, 8.156], [6.536, 8.578, 11.072], [3.119, 7.53, 6.545], [9.771, 8.392, 0.835], [1.367, 4.344, 3.817], [4.042, 5.981, 0.022], [9.387, 13.19, 1.115], [0.648, 2.607, 8.878], [8.832, 9.387, 11.487], [0.163, 6.447, 4.859], [10.872, 11.008, 8.233], [5.12, 10.318, 12.103], [7.213, 2.435, 14.047], [1.484, 5.834, 11.541], [11.471, 13.102, 6.603], [9.73, 2.927, 12.839], [3.682, 6.858, 11.98], [13.563, 0.299, 6.097], [12.851, 10.096, 9.544], [2.91, 7.626, 1.626], [9.213, 11.401, 10.048], [1.231, 9.836, 10.438], [1.893, 12.714, 2.625], [0.091, 0.02, 3.551], [2.807, 2.41, 2.075], [13.001, 6.705, 2.841], [6.785, 7.2, 7.269], [13.048, 7.298, 6.732], [11.094, 3.93, 9.162], [12.603, 5.973, 8.77], [2.928, 9.21, 12.16], [10.137, 7.311, 11.375], [14.051, 1.626, 11.146], [3.452, 3.556, 14.15], [4.624, 7.311, 3.405], [14.041, 9.483, 7.463], [9.197, 2.216, 5.98], [5.782, 6.094, 10.744], [12.348, 7.803, 10.446], [6.831, 6.642, 2.493]], "Se": [[0.793, 13.484, 7.65], [6.024, 9.409, 8.833], [8.733, 10.075, 13.785], [12.306, 11.521, 13.109], [4.481, 13.224, 7.294], [8.429, 8.403, 2.799], [1.049, 11.063, 1.074], [12.043, 13.859, 10.134], [10.516, 4.24, 6.366], [3.031, 2.134, 8.61], [6.968, 2.196, 6.678], [9.502, 11.149, 4.111], [3.162, 11.538, 4.244], [4.881, 6.1, 8.384], [13.836, 2.643, 6.668], [2.967, 1.043, 4.97], [7.502, 12.22, 6.959], [2.144, 9.698, 8.027], [6.291, 13.37, 3.933], [10.143, 0.805, 7.669]], "Si": [[10.017, 5.8, 4.742], [11.364, 9.787, 4.337], [4.271, 13.382, 5.024], [2.782, 9.72, 0.326], [2.701, 0.41, 7.202], [10.584, 13.026, 13.292], [10.978, 7.847, 5.64], [10.663, 13.176, 4.34], [9.941, 13.46, 11.126], [13.17, 12.031, 11.026], [7.053, 11.473, 9.061], [5.748, 0.224, 1.992]], "Te": [[0.877, 5.81, 1.453], [8.987, 5.378, 10.037], [12.264, 3.594, 11.589], [10.346, 6.25, 13.768], [5.185, 10.467, 0.532], [0.96, 5.357, 8.971], [1.203, 3.513, 12.756], [8.55, 1.308, 11.022], [3.873, 5.14, 4.668], [7.064, 13.838, 14.142], [7.562, 5.243, 4.634], [12.362, 12.836, 2.511], [5.326, 8.858, 5.453], [9.488, 8.863, 7.397], [11.045, 1.083, 0.116], [6.709, 5.819, 0.006], [12.171, 9.16, 1.933], [0.104, 1.855, 1.729], [5.117, 2.589, 12.4], [11.165, 4.881, 2.658], [13.897, 7.467, 12.51], [6.039, 2.682, 2.24], [3.395, 14.189, 0.96], [1.541, 8.567, 4.363], [13.371, 11.042, 5.379], [9.652, 1.162, 3.638], [1.377, 12.438, 11.154], [5.479, 12.592, 10.782]]}}, "run_times": ["melt and quench on a learned NEP in LAMMPS, and an anneal on PET-MAD-S 1.6, 6 runs (100 atoms): 724 to 1,324 s each on 4 vCPUs (AMD EPYC, Intel Xeon).", "r²SCAN+rVV10 relaxation in VASP, 6 runs (100 atoms): 340 to 1,157 s each on 16 vCPUs (AMD EPYC, Intel Xeon).", "r²SCAN response to a field in VASP, 4 runs (100 atoms): 1,147 to 2,859 s each on 16 vCPUs (AMD EPYC, Intel Xeon).", "r²SCAN+rVV10 force constants in VASP, 4 runs (100 atoms): 585 to 946 s each on 16 vCPUs (AMD EPYC).", "r²SCAN+rVV10 elastic constants in VASP, 6 runs (100 atoms): 850 to 1,157 s each on 16 vCPUs (AMD EPYC).", "HSE06 levels in VASP, 4 runs (100 atoms): 176 to 202 s each on 16 vCPUs (AMD EPYC).", "r²SCAN optical spectrum in VASP, 4 runs (100 atoms): 540 to 704 s each on 16 vCPUs (AMD EPYC)."]}